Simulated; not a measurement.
{"formula": "CsCu2Sc3Te6", "space_group": "C2/m", "property": "surface energy and band edges", "of": {"face": "(7 1 0)", "termination": "CuTe, with CsSc3Te4 at 0.17 Å beneath it as cut"}, "method": {"name": "r²SCAN+rVV10 on a slab, with HSE06 for the band edges that are marked so", "program": "dft", "known_error": "In our tests on ten faces, ionisation energies were on average 0.4 eV off in HSE06 and 0.8 in r²SCAN, and up to 1.1 and 1.7 too low (MgO), and seven faces' affinities 0.3 and 0.4 eV off on average, and up to 0.9 and 1.2; the surface energy is untested."}, "notes": ["The cut breaks 7.0 Sc–Te (2.89 to 2.98 Å), 5.8 Cs–Te (3.90 to 4.19 Å) and 2.3 Cu–Te (2.66 to 2.68 Å) bonds per nm², besides 0.6 Cu–Cu (2.61 Å) contacts, for the two new faces together.", "The slab is bare and stoichiometric. A learned potential (PET-OMat) chose its cut and starting positions, from which r²SCAN+rVV10 relaxed it, with its middle held. A reconstruction may have been missed.", "The remaining notes are on the crystal's structure and ground state.", "r²SCAN+rVV10 puts Cu's and Ag's filled d levels too high, so such a compound's gap is typically 0.6 to 1.1 eV too narrow, and can close.", "With spin–orbit coupling a gap in r²SCAN+rVV10 is usually too narrow, so it needn't be nearer the real one than the gap without."], "values": {"surface_energy_J_per_m2": 0.64, "ionisation_energy_eV": 4.42, "electron_affinity_eV": 4.23, "ionisation_energy_hse06_eV": 4.65, "electron_affinity_hse06_eV": 4.01, "gap_at_face_eV": 0.19, "tensile_surface_stress_averaged_over_directions_N_per_m": 0.0, "outer_atoms_move_out_from_slab_middle_A": {"Cu": -0.58, "Te": 0.06}}, "structure": {"cell": {"a": 17.808, "b": 4.14, "c": 10.281, "beta": 113.4}, "sites": [["Cs", "2a", 0, 0, 0], ["Cu", "4i", 0.2744, 0, 0.0835], ["Sc", "2c", 0, 0, 0.5], ["Sc", "4i", 0.2883, 0, 0.3651], ["Te", "4i", 0.1401, 0, 0.4225], ["Te", "4i", 0.2981, 0, 0.8517], ["Te", "4i", 0.4267, 0, 0.2848]], "relaxed_in": "r²SCAN+rVV10", "starting_structure": "a calculated one from the Materials Project", "slab": {"atoms": 108, "thickness_A": 18.3, "surface_cell": {"a": 10.28, "b": 17.01, "gamma": 78.0}}}, "ground_state": {"method": "r²SCAN+rVV10", "program": "dft", "energy_above_hull_meV_per_atom": 0, "magnetic_order": "none"}, "notes_on_the_results": {"notes": ["The values leave out spin–orbit coupling, which takes the crystal's gap from 0.19 to 0.07 eV, and can move both band edges."]}, "run_times": {"this_property": ["The learned potential PET-OMat, first guess at the structure, which DFT may not use (12 atoms): 15 s on 4 vCPUs (AMD EPYC).", "The learned potential PET-OMat, screening and relaxations of candidate slabs, 3 runs (at most 128 atoms): from 69 s (1 face) to 6.2 min (17 faces) on 16 vCPUs (AMD EPYC), summing to 8.8 min.", "r²SCAN+rVV10 relaxation in a fixed cell, 6 runs (cell with vacuum): from 72 s (48 atoms, 9 k-points, 5 steps) to 3.5 min (108 atoms, 6 k-points, 6 steps) on 16 vCPUs, summing to 13 min.", "r²SCAN+rVV10 single point, 12 runs: from 11 s (12 atoms, 102 k-points) to 82 s (108 atoms, 6 k-points, cell with vacuum) on 16 vCPUs (AMD EPYC), summing to 8.6 min.", "r²SCAN+rVV10 single point with band energies, 3 runs (cell with vacuum): from 2.2 min (72 atoms, 12 k-points, bands at 17 k-points) to 5.8 min (108 atoms, 6 k-points, bands at 14 k-points) on 16 vCPUs (AMD EPYC), summing to 11 min.", "r²SCAN+rVV10 single point with band energies, 2 runs (12 atoms, 60 k-points, bands at 1 k-point): 16 s each on 4 vCPUs (AMD EPYC).", "HSE06 single point with band energies (12 atoms, 60 k-points, bands at 2 k-points): 44 s on 16 vCPUs (AMD EPYC).", "HSE06 single point (12 atoms, 60 k-points): 5.4 min on 16 vCPUs (AMD EPYC).", "HSE06 single point, 3 runs (cell with vacuum): from 2.7 min (48 atoms, 4 k-points) to 5.2 min (72 atoms, 2 k-points) on 16 vCPUs, summing to 11 min.", "Together these used 16 vCPU-hours.", "These runs were for 3 cuts of its faces together."]}}